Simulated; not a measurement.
{"formula": "Ca3PuO6", "space_group": "R-3", "property": "orbital make-up of the electronic states", "method": {"name": "r²SCAN+U (U = 1 eV on Pu), with Löwdin's projections of the states", "program": "dft", "known_error": "We haven't tested it with a U on an f shell, and without a U another choice of orbitals often changes a share by 10 to 60% of itself, and typically moves a centre by 0.1 eV, or by 0.3 for an early metal's d and 0.7 for a metal's p."}, "notes": ["The DFT code projects the states on free atoms' orbitals, made orthogonal by Löwdin's method, and our own script averages over energy, so counts and shares are approximate.", "A shell's centre is the mean energy of the middle 80% of its filled states, over all its element's atoms, and its marks are the means around their 10% and 90% points. Its count includes its share of the bonds, so a formally empty shell has one too.", "What a shell has below the lowest energy that is counted, as in the 2s bands of N, O and F, is left out, so its count can be short.", "Energies are from the valence-band top, and states are counted down to −12 eV. A shell may have gaps between its marks, so its centre is a mean and needn't be a level. Weight in a distant band can pull a mark far out, and the centre too.", "The U lowers the filled states of the shell that it acts on and raises the empty ones, so these figures depend on its size.", "In reality the 5f states of Pu are much changed by spin–orbit coupling and by correlation, which are left out, so their figures are only a rough guide.", "The shares of the highest filled and the lowest empty state are means over any states that are degenerate with them. Those within 0.3 eV can differ, since a flatter band nearby can outweigh that state.", "The rest of the states lies in shells that aren't named, such as most elements' outer s, or in no orbital, as between the atoms. Most metals' empty p shells aren't projected on, so their neighbours' counts and shares take in part of that weight.", "The empty d shell of Ca is projected on for the shares, and not for the counts.", "The d shells of Ca and Pu are wide enough to take in part of the neighbours' states, so their weight in the filled states can be too high.", "The remaining notes are on the crystal's structure and ground state.", "With spin–orbit coupling a gap in r²SCAN+U is usually too narrow, so it needn't be nearer the real one than the gap without.", "r²SCAN+U can choose the wrong magnetic order, or give one to a crystal that really has none."], "caution": "The crystal's structure or ground state is in some doubt; see the notes after the results.", "values": {"filled_shells": {"Pu 6d": {"electrons_per_atom": 1.6, "centre_eV": -3.53, "lower_mark_eV": -3.9, "upper_mark_eV": -2.9}, "Pu 5f": {"electrons_per_atom": 4.7, "centre_eV": -2.02, "lower_mark_eV": -3.1, "upper_mark_eV": -0.4}, "O 2p": {"electrons_per_atom": 4.9, "centre_eV": -2.39, "lower_mark_eV": -3.7, "upper_mark_eV": -1.2}}, "shares_within_0.3_eV_of_the_valence_band_top_percent": {"Pu 5f": 57, "O 2p": 37, "Ca 3d": 4, "the rest": 2}, "shares_within_0.3_eV_of_the_conduction_band_bottom_percent": {"Pu 5f": 80, "O 2p": 16, "Ca 3d": 2, "the rest": 2}, "shares_of_the_highest_filled_state_percent": {"Pu 5f": 53, "O 2p": 43, "Ca 3d": 2, "the rest": 3}, "shares_of_the_lowest_empty_state_percent": {"Pu 5f": 79, "O 2p": 15, "Ca 3d": 2, "the rest": 3}, "other_spins_edge_below_the_valence_band_top_eV": 0.86, "other_spins_edge_above_the_conduction_band_bottom_eV": 0.68, "top_and_bottom_have_opposite_spins": false}, "structure": {"cell": {"a": 9.576, "c": 11.348}, "sites": [["Ca", "18f", 0.039, 0.2675, 0.21], ["Pu", "3a", 0, 0, 0], ["Pu", "3b", 0, 0, 0.5], ["O", "18f", 0.0264, 0.1803, 0.8867], ["O", "18f", 0.029, 0.1983, 0.4055]], "relaxed_in": "r²SCAN+U (U = 1 eV on Pu)", "starting_structure": "a calculated one from the Alexandria database"}, "ground_state": {"method": "r²SCAN+U", "program": "dft", "energy_above_hull_meV_per_atom": 0, "magnetic_order": "ferromagnetic", "kind_of_order_is_decided_in_this_method": false}, "notes_on_the_results": {"notes": ["The remaining notes are on the crystal's structure and ground state.", "The ground state's moments on plutonium are the spins alone, without the orbital moments that spin–orbit coupling brings. The real moments on plutonium, and their order, may be quite different, or they may vanish.", "The magnetic order is undecided, since the lowest states are too close to rank with confidence.", "The gap depends on the order: in r²SCAN+U and on the same k-points, another state, with opposed spins and no net moment, has a gap that is 0.10 eV wider.", "An order of the f orbitals shifts atoms by up to 0.01 Å, which is averaged out in the structure that is given.", "The electrons with a U may settle in several states, and this is the lowest that a search found in this cell."]}, "run_times": {"this_property": ["r²SCAN+U single point with density of states, 2 runs (20 atoms, 4×4×4 k-mesh, 9×9×9 k-mesh for the density of states, spin-polarised): 95 s to 13 min each on 16 vCPUs.", "Of these, the runs added for the analysis of the shells (methods run: r²SCAN+U) used 3.4 vCPU-hours.", "Of these, the runs added for the analysis of the band edges (methods run: r²SCAN+U) used 25 vCPU-minutes.", "A calculation may also rest on runs that weren't added for it."]}}